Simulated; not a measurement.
{"material": "perovskite SrHfO₃ with 1 Ga for Hf and 1 Ta for Hf in 8 formula units, in the lowest arrangement found, stress-free", "wanted": "its permittivity, soft modes and gap, as a capacitor's dielectric", "series": ["perovskite SrMO₃ with 1 Ga for M and 1 Ta for M in 8 formula units, in the lowest arrangement found, stress-free: M changes", "perovskite SrHfO₃ with 1 M for Hf and 1 Ta for Hf in 8 formula units, in the lowest arrangement found, stress-free: M changes", "perovskite SrHfO₃ with 1 Ga for Hf and 1 M for Hf in 8 formula units, in the lowest arrangement found, stress-free: M changes", "perovskite SrHfO₃ with 1 Ga for Hf in 8 formula units, made neutral, in the lowest arrangement found, stress-free: what makes it neutral changes", "perovskite AHfO₃ with 1 Ga for Hf and 1 Ta for Hf in 8 formula units, in the lowest arrangement found, stress-free: A changes"], "method": "Plane-wave PAW DFT in VASP 6.6.1 (a patched build, r10 and r13), at 0 K and without spin, in a neutral periodic cell, Sr₈Hf₆GaTaO₂₄. It has a cutoff of 600 eV, mostly the GW potentials, a correction for Pulay stress, and 8 k-points, moved a quarter of a step off Γ. The learned potential PET-MAD relaxed all 3 distinct arrangements of the added and missing atoms. It then searched for distortions from 40 shaken starts, and PBEsol relaxed its lowest 3 minima and went on from the lowest. As the cell repeats, its added Ta and Ga atoms form endless rows of sites under 4 Å apart. Each functional relaxed the atoms and the lattice itself, and went on downhill wherever a vibration at Γ was unstable, alone or with a strain, whose stiffness was taken from the learned potential. So only distortions with this cell's period were tried. Force constants are by central differences: along all 117 directions in PBEsol, and along the soft and polar ones (26 in r²SCAN+rVV10 and 22 in the LDA) in the others, with PBEsol's between the rest. Optical permittivities and Born charges are by perturbation theory, which VASP doesn't have for meta-GGAs. So each permittivity that is labelled r²SCAN+rVV10 has that functional's structure and forces, but PBEsol's optical part and Born charges on that structure. For fields of 1 MV/cm, the atoms are relaxed at fixed strain under the field's forces on their zero-field Born charges, with the symmetry that the field leaves. Gaps are on a finer mesh through Γ. A hybrid's is for the r²SCAN+rVV10 structure, as PBEsol's gap there plus the hybrid's change from it on a coarse mesh. The dielectric-dependent hybrid is PBE0 with its share of exact exchange set to 1 over PBEsol's mean optical permittivity there. In r²SCAN+rVV10 the force on an atom of Ga has a numerical ripple as it crosses the real-space grid. That was measured by sliding the whole crystal rigidly, at one k-point, and taken off the force constants, though some of it remains in the structure and in the values in a field. ", "definitions": "Permittivities are relative and at fixed strain, for one domain with classical ions at 0 K, and have no part from moving walls, hopping defects or carriers. a, b and c are the conventional axes of the ideal perovskite structure, as this cell deforms them. Where it shears them, values along a, b and c are along the three perpendicular directions that lie nearest to them. A mean is a third of the trace. A numerical range is for every force constant being 0.1 eV/Å² stiffer or softer, and a permittivity is given as over a value where a direction that carries a dipole is too flat to resolve. The permittivity between two fields is the change in electric displacement over the change in field, each applied to the relaxed cell. An axis's soft mode is the lowest transverse vibration that gives at least a tenth of the ions' permittivity along it, or else the one that gives most. Where several give about a tenth, a slight change in the forces can change which that is. A negative frequency is an imaginary one. A polar distortion is one that allows a polarisation which the ions on their ideal sites wouldn't, and may be only a dopant's off-centring. Shifts are from the nearest ideal sites, less the anions' mean shift. Their polarisation has no part from the electrons, and includes that of the atoms that move around a dopant or vacancy, which isn't ferroelectricity. Space groups hold within 0.012 Å, and coordinations are Hoppe's effective ones. A cell's framework is the bonds of the cations on Hf's sites, up to 1.3 times each one's mean length. The cell counts as its phase while it keeps most of the ideal framework's bonds, gains few others, and keeps roughly its shape, so it may be tilted, distorted, or rebuilt around a dopant.", "known_errors": ["Against measurements, where the first method is judged by marks that were set beforehand. In these checks alone, a cell with any polar distortion counts as having a 1/ε of 0, since none of the measured crystals is ferroelectric.", "1/ε of zirconates, hafnates, scandates and like perovskites at room temperature, in r²SCAN+rVV10, PBEsol and the LDA: 22 values are off by a mean 10%, 13% and 11%, or with signs −2.5%, −8% and −2.3% (mark 20%). That passes.", "1/ε between undoped oxides or their axes, in r²SCAN+rVV10, PBEsol and the LDA: 20 changes are off by 23%, 24% and 26% of their mean size (mark 50%); the sign is right in 20, 20 and 20 of 20 (mark 80%). That passes. Scored again afterwards, with each polar cell's own permittivity: 20 changes are off by 24%, 26% and 26% of their mean size; the sign is right in 20, 19 and 20 of 20.", "1/ε with doping or alloying, in rutile, perovskites and MgO, where Al in rutile has only a sign, in r²SCAN+rVV10, PBEsol and the LDA: 7 changes are off by 132%, 122% and 136% of their mean size (mark 50%); the sign is right in 8, 5 and 7 of 10 (mark 80%). That misses. Scored again afterwards, with each polar cell's own permittivity: 7 changes are off by 62%, 72% and 63% of their mean size; the sign is right in 8, 6 and 7 of 10.", "The permittivity in a field has no check against measurements for such oxides.", "Undoped oxides' soft modes at room temperature, in r²SCAN+rVV10, PBEsol and the LDA: 11 values are off by a mean 17%, 27% and 15%, or with signs −14%, −27% and −9% (mark 15%). That misses.", "Undoped oxides' lattice constants at room temperature, in r²SCAN+rVV10, PBEsol and the LDA: 12 values are off by a mean 0.2%, 0.3% and 1.2%, or with signs −0.2%, −0.3% and −1.2% (mark 0.5%). That passes.", "Undoped oxides' optical permittivity, which for the first method is PBEsol's on its structure, in r²SCAN+rVV10, PBEsol and the LDA: 7 values are off by a mean 15%, 16% and 15%, or with signs 15%, 16% and 15% (mark 10%). That misses.", "Undoped oxides' gaps, mostly optical ones, in HSE06, the dielectric-dependent hybrid, r²SCAN+rVV10, PBEsol and the LDA: 18 values are off by a mean 8%, 6%, 29%, 42% and 40%, or with signs −2.6%, 3.0%, −29%, −42% and −40% (mark 10%); 11 changes are off by 38%, 20%, 38%, 48% and 43% of their mean size (mark 50%); the sign is right in 10, 11, 10, 9 and 10 of 11 (mark 80%). That passes.", "A ferroelectric cell's permittivity is that of one frozen domain. So a dopant or strain that makes it more polar can lower it here, and yet raise it at room temperature, by bringing the Curie point nearer. No such permittivity has a check against measurements.", "A finer k-mesh moved a soft mode's force constant by up to 0.1 eV/Å² in rutile, anatase and SrTiO₃, which is about 3% of a permittivity of 100, and 30% of one of 1,000. Equivalent axes can differ by as much. Four cases were repeated whole on finer meshes, which moved their gaps by under 1%.", "In the first 63 repeats in Quantum ESPRESSO, with other potentials, PBEsol's 1/ε differed by a median 3%. Soft crystals differed more: KTaO₃'s permittivity was about 330 here and 2,500 there, and BaO's 109 and 75.", "A doped cell is one arrangement, and not an average over them. So the arrangement, and the cell's shape, can decide the sign of a change, and of a trend with the share.", "The learned potential slightly favours polar forms. Of the first 135 cells that were searched again from another seed, two ended lower, by 1 and 4 meV per formula unit. "], "static_permittivity_along_a_b_c": {"r²SCAN+rVV10": [29.6, 32.4, 31.0], "PBEsol": [31.2, 35.2, 33.0], "LDA": [28.9, 32.4, 30.6]}, "mean_static_permittivity": {"r²SCAN+rVV10": 31.0, "PBEsol": 33.2, "LDA": 30.6}, "principal_static_permittivities": {"r²SCAN+rVV10": [26.1, 28.6, 38.3], "PBEsol": [28.2, 31.3, 40.0], "LDA": [26.3, 28.6, 37.1]}, "optical_permittivity_along_a_b_c": {"PBEsol on the r²SCAN+rVV10 structure": [4.51, 4.49, 4.5], "PBEsol": [4.51, 4.49, 4.5], "LDA": [4.53, 4.5, 4.52]}, "along b (the most polarisable axis in PBEsol)": {"static_permittivity's_numerical_range": {"r²SCAN+rVV10": [31.4, 33.6], "PBEsol": [34.0, 36.7], "LDA": [31.3, 33.6]}, "permittivity_between_fields_of_±1_MV_per_cm": {"r²SCAN+rVV10": 32.5, "PBEsol": 35.5, "LDA": 32.5}, "polarisation_gained_in_each_field_uC_per_cm2": {"r²SCAN+rVV10": [2.79, 2.79], "PBEsol": [3.05, 3.05], "LDA": [2.78, 2.78]}, "energy_stored_in_each_field_J_per_cm3": {"r²SCAN+rVV10": [1.39, 1.39], "PBEsol": [1.53, 1.53], "LDA": [1.39, 1.39]}}, "soft_mode_along_a_b_c_per_cm": {"r²SCAN+rVV10": [256, 189, 202], "PBEsol": [241, 181, 193], "LDA": [250, 188, 196]}, "its_share_of_the_ions'_permittivity": {"r²SCAN+rVV10": [0.09, 0.17, 0.12], "PBEsol": [0.11, 0.15, 0.12], "LDA": [0.12, 0.13, 0.15]}, "the_cell's_lowest_and_highest_optical_vibration_per_cm": {"PBEsol": [67, 831]}, "gap_eV": {"r²SCAN+rVV10": 4.0, "PBEsol": 3.54, "LDA": 3.54, "HSE06": 5.06, "dielectric-dependent hybrid": 5.57}, "dielectric-dependent_hybrid's_share_of_exact_exchange": 0.222, "space_group": {"r²SCAN+rVV10": "P-1", "PBEsol": "P-1", "LDA": "P-1"}, "a_b_c_A": {"r²SCAN+rVV10": [4.041, 4.049, 4.039], "PBEsol": [4.039, 4.047, 4.036], "LDA": [4.004, 4.01, 4.001]}, "angles_deg": {"r²SCAN+rVV10": [90.0, 90.0, 89.9], "PBEsol": [90.0, 90.2, 90.0], "LDA": [90.0, 90.2, 90.0]}, "volume_per_formula_unit_A3": {"r²SCAN+rVV10": 66.09, "PBEsol": 65.97, "LDA": 64.26}, "mean_polar_shift_of_Hf_along_a_b_c_A": {"r²SCAN+rVV10": [0.0, 0.0, 0.0], "PBEsol": [0.0, 0.0, 0.0], "LDA": [0.0, 0.0, 0.0]}, "mean_angle_at_the_anions_that_join_octahedra_deg": {"r²SCAN+rVV10": 160.4, "PBEsol": 158.8, "LDA": 158.0}, "what_explains_them_in_r²SCAN+rVV10": {"by_element": {"Sr": {"mean_bond_A": 2.71, "shortest_bond_A": 2.492, "coordination": 8.9, "largest_shift_A": 0.17, "mean_PBEsol_born_charge_along_a_b_c_e": [2.55, 2.5, 2.55]}, "Hf": {"mean_bond_A": 2.07, "shortest_bond_A": 2.053, "coordination": 6.0, "largest_shift_A": 0.0, "mean_PBEsol_born_charge_along_a_b_c_e": [5.71, 5.73, 5.71]}, "Ta": {"mean_bond_A": 1.987, "shortest_bond_A": 1.974, "coordination": 6.0, "largest_shift_A": 0.0, "mean_PBEsol_born_charge_along_a_b_c_e": [7.04, 6.46, 6.96]}, "Ga": {"mean_bond_A": 2.013, "shortest_bond_A": 1.984, "coordination": 5.9, "largest_shift_A": 0.0, "mean_PBEsol_born_charge_along_a_b_c_e": [3.79, 4.14, 3.77]}, "O": {"largest_shift_A": 0.49, "mean_PBEsol_born_charge_along_a_b_c_e": [-2.73, -2.71, -2.72]}}, "framework's_bonds": {"ideal": 48, "lost": 0, "new": 0}, "valence_edge": {"over_the_mean_potential_at_the_oxygen_cores_eV": 121.83, "elements'_shares": {"O": 0.96}}, "conduction_edge": {"over_the_mean_potential_at_the_oxygen_cores_eV": 125.83, "elements'_shares": {"Ta": 0.5, "Hf": 0.35, "O": 0.1}}}, "changes": {"from": "perovskite SrHfO₃, stress-free", "1000 over the mean static permittivity": {"r²SCAN+rVV10": -4.1, "PBEsol": -3.1, "LDA": -3.4, "methods_agree_on_the_sign": "yes"}, "the permittivity between fields of ±1 MV/cm along the most polarisable axis": {"r²SCAN+rVV10": 4.4, "PBEsol": 4.1, "LDA": 3.3, "methods_agree_on_the_sign": "yes"}, "the gap, in eV": {"r²SCAN+rVV10": -0.78, "PBEsol": -0.64, "LDA": -0.6, "HSE06": -0.8, "dielectric-dependent hybrid": -0.82, "methods_agree_on_the_sign": "yes"}}, "a_further_search": "A search three times as long as the first, from another seed, ended no more than 0.5 meV per formula unit lower in PBEsol.", "r²SCAN+rVV10_structure": {"cell_A": [[8.082, 0.004, 0.0], [0.004, 8.098, -0.001], [0.0, -0.001, 8.079]], "fractional_positions": {"Sr": "0.9924 0.9938 0.0025; 0.0047 0.9901 0.5156; 0.0136 0.5107 0.9872; 0.0136 0.5087 0.4960; 0.4864 0.9913 0.0040; 0.4864 0.9893 0.5128; 0.4953 0.5099 0.9844; 0.5076 0.5062 0.4975", "Hf": "0.2500 0.2500 0.2500; 0.2500 0.7500 0.2500; 0.7500 0.2500 0.2500; 0.7500 0.2500 0.7500; 0.7500 0.7500 0.2500; 0.7500 0.7500 0.7500", "Ta": "0.2500 0.2500 0.7500", "Ga": "0.2500 0.7500 0.7500", "O": "0.2852 0.2690 0.9935; 0.0013 0.2944 0.2146; 0.2089 0.0009 0.2269; 0.2148 0.2310 0.5065; 0.0064 0.2306 0.7839; 0.2696 0.0074 0.7655; 0.2658 0.7315 0.9944; 0.0002 0.7045 0.2331; 0.2911 0.4991 0.2731; 0.2342 0.7685 0.5056; 0.0056 0.7675 0.7649; 0.2304 0.4926 0.7345; 0.7185 0.2032 0.9987; 0.4987 0.2056 0.2854; 0.7999 0.9998 0.2852; 0.7815 0.2968 0.5013; 0.4936 0.2694 0.7161; 0.7373 0.0009 0.7018; 0.7352 0.7953 0.0000; 0.4998 0.7955 0.2669; 0.7001 0.5002 0.2148; 0.7648 0.7047 0.5000; 0.4944 0.7325 0.7351; 0.7627 0.4991 0.7982"}}, "run_times": ["a search with the learned potential PET-MAD, 2 runs (40 atoms): 176 to 577 s each on 16 vCPUs (AMD EPYC).", "PBEsol relaxation in VASP, 10 runs (40 atoms): 218 to 1,060 s each on 32 vCPUs (AMD EPYC, Intel Xeon).", "PBEsol forces on displaced atoms in VASP, 8 runs (40 atoms): 1,401 to 1,958 s each on 32 vCPUs (AMD EPYC, Intel Xeon).", "r²SCAN+rVV10 relaxation in VASP, 2 runs (40 atoms): 999 to 1,675 s each on 32 vCPUs (AMD EPYC, Intel Xeon).", "PBEsol permittivity and Born charges by perturbation theory in VASP, 2 runs (40 atoms): 1,208 to 1,299 s each on 32 vCPUs (AMD EPYC).", "r²SCAN+rVV10 forces on displaced atoms in VASP, 11 runs (40 atoms): 762 to 1,452 s each on 32 vCPUs (AMD EPYC, Intel Xeon).", "r²SCAN+rVV10 forces on a crystal that slides across the grid in VASP, 3 runs (40 atoms): 272 to 2,183 s each on 16 vCPUs (AMD EPYC, Intel Xeon).", "r²SCAN+rVV10 relaxation under constant forces in VASP (40 atoms): 1,051 s on 32 vCPUs (Intel Xeon).", "r²SCAN+rVV10 levels on a fine mesh in VASP (40 atoms): 572 s on 32 vCPUs (Intel Xeon).", "PBEsol relaxation under constant forces in VASP (40 atoms): 217 s on 32 vCPUs (Intel Xeon).", "PBEsol levels on a fine mesh in VASP, 2 runs (40 atoms): 404 to 669 s each on 32 vCPUs (AMD EPYC, Intel Xeon).", "LDA relaxation in VASP (40 atoms): 607 s on 32 vCPUs (AMD EPYC).", "LDA forces on displaced atoms in VASP, 4 runs (40 atoms): 372 to 1,363 s each on 32 vCPUs (AMD EPYC, Intel Xeon).", "LDA permittivity and Born charges by perturbation theory in VASP (40 atoms): 891 s on 32 vCPUs (AMD EPYC).", "LDA relaxation under constant forces in VASP (40 atoms): 365 s on 32 vCPUs (AMD EPYC).", "LDA levels on a fine mesh in VASP (40 atoms): 399 s on 32 vCPUs (Intel Xeon).", "HSE06 single point in VASP (40 atoms): 2,425 s on 32 vCPUs (AMD EPYC).", "dielectric-dependent hybrid single point in VASP (40 atoms): 1,351 s on 32 vCPUs (AMD EPYC)."]}